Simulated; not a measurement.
{"formula": "Y5SnSi2", "space_group": "I4/mcm", "property": "magnetic ground state among collinear orders", "method": {"name": "r²SCAN", "program": "dft", "known_error": "On metals with no moment on V to Ni or in an f shell in our tests, it told rightly whether a magnet has a net moment or is an antiferromagnet in 4 of 7, gave moments to 7 of 18 that have no magnetic order, and made weak magnets' moments several times too large. Its competing phases and elements may have used any of our builds. Put on one zero, their energies agreed within 0.13 meV per atom in nine of ten, but about one magnetic run in fifty ended in another state."}, "notes": ["The moments are spins alone, and a site's is that within a sphere whose radius is about 0.4 of its atom's shortest bond.", "A label such as Y2 counts that element's sites, in the structure's order.", "The values with spin–orbit coupling rest on a further run, with no atom moved and the spins started along c. All the others leave it out."], "caution": "Some of these results are doubtful; see the notes after them.", "values": {"magnetic_order": "antiferromagnetic", "kind_of_order_is_decided_in_this_method": false, "net_moment_μB_per_formula_unit": 0.0, "site_moments_μB": {"Y2": [0.17, -0.17], "Sn": [0.04, -0.04]}, "with_spin_orbit": {"sizes_of_spin_moments_μB": {"Y": {"from": 0.0, "to": 0.16}}}, "without_it_on_the_same_k_points": {"sizes_of_spin_moments_μB": {"Y": {"from": 0.0, "to": 0.16}}}, "list_of_orders": [{"order": "the ground state's order (spins opposed in all of the Y2–Y2 pairs at 3.81 Å)", "energy_meV_per_magnetic_atom": -2.5}, {"order": "parallel spins", "energy_meV_per_magnetic_atom": 0}, {"order": "parallel spins (0.1 μB on Y)", "energy_meV_per_magnetic_atom": 6.2}, {"order": "no moments", "energy_meV_per_magnetic_atom": 13.7}]}, "structure": {"cell": {"a": 7.795, "c": 13.648}, "sites": [["Y", "4c", 0, 0, 0], ["Y", "16l", 0.1605, 0.6605, 0.14], ["Sn", "4a", 0, 0, 0.25], ["Si", "8h", 0.3595, 0.8595, 0]], "relaxed_in": "r²SCAN", "starting_structure": "a calculated one from the Alexandria database"}, "ground_state": {"method": "r²SCAN", "program": "dft", "energy_above_hull_meV_per_atom": 16}, "notes_on_the_results": {"notes": ["By their coarse meshes of k-points, the list's energies can be several meV off.", "The magnetic order is undecided, since the lowest states are too close to rank with confidence. One of them has a net moment of 2.4 μB per formula unit, and the values are for another. Spins are parallel out to 3.59 Å, and opposed in all of the Y2–Y2 pairs at 3.82 Å and in none at 3.91 Å. The spins form (001) layers 3.0 to 3.8 Å apart, two up and two down. DFT often gives a metal weak moments that the real one lacks, so this one's may not be real.", "This is the lowest state found from 15 collinear starts. The list's distances and energies, per magnetic atom, are from rougher runs with fewer k-points, on the structure relaxed from parallel spins. With the two compared states relaxed and with the full k-points, this state lies 3.8 meV per magnetic atom below parallel spins. The atoms that count as magnetic here are 4/5 of the Y."]}}